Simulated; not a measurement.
{"formula": "CsCeHg2Br8", "space_group": "P-1", "property": "Bader charges", "method": {"name": "r²SCAN+rVV10, with Bader's analysis of the density", "program": "our DFT code", "known_error": "In our tests on over 100 crystals, our DFT code's and VASP's mean charges of an element differed by 0.01 e in the median, and by about 0.3 e at most, in perchlorates, where our DFT code's match a calculation with all the electrons."}, "notes": ["Sites are numbered by element in the order of the structure's list, and are given only where an element's atoms differ by 0.05 e or more.", "A Bader charge is not an oxidation state: in a salt it's usually smaller, and in an alloy it also counts how the atoms share the space.", "Our own script averages the atoms' charges, and gives any maximum of the density on a bond between two like atoms of a non-metal or metalloid to those atoms.", "The values leave out spin–orbit coupling.", "The remaining notes are on the crystal's structure and ground state.", "r²SCAN leaves the 4f electron of trivalent Ce at the Fermi level, which can make an insulator a metal. A partly filled 4f shell has several states in r²SCAN, and a calculation can end in one that is up to 0.1 eV per atom above the lowest.", "Beside the open 4f shell of trivalent Ce, Eu or Yb, the gap in r²SCAN+rVV10 usually opens at the 4f levels, and was 4 to 8 times too narrow in our tests on five oxides.", "r²SCAN+rVV10 can choose the wrong magnetic order, or give one to a crystal that really has none."], "caution": "The crystal's structure or ground state is in some doubt; see the notes after the results.", "structure": {"cell": {"a": 6.736, "b": 7.112, "c": 9.586, "alpha": 76.41, "beta": 77.55, "gamma": 81.03}, "sites": [["Cs", "1a", 0, 0, 0], ["Ce", "1g", 0, 0.5, 0.5], ["Hg", "2i", 0.4846, 0.5429, 0.2082], ["Br", "2i", 0.0824, 0.5261, 0.7824], ["Br", "2i", 0.1904, 0.842, 0.3397], ["Br", "2i", 0.4009, 0.2729, 0.4377], ["Br", "2i", 0.5389, 0.7659, 0.9575]], "relaxed_in": "r²SCAN+rVV10", "starting_structure": "a calculated one from the Alexandria database"}, "values": {"mean_charges_e": {"Cs": 0.87, "Ce": 1.97, "Hg": 0.72, "Br": -0.53}, "charges_of_unlike_sites_e": {"Br1": -0.64, "Br2": -0.62, "Br3": -0.46, "Br4": -0.42}, "mean_basin_volumes_Å3": {"Cs": 40.1, "Ce": 20.8, "Hg": 23.8, "Br": 38.5}}, "ground_state": {"method": "r²SCAN+rVV10", "program": "our DFT code", "energy_above_hull_meV_per_atom": 64, "magnetic_order": "ferromagnetic", "kind_of_order_is_decided_in_this_method": false}, "notes_on_the_results": {"notes": ["The basins leave out 4% of the cell, where the density is under 0.001 electrons per bohr³.", "The remaining notes are on the crystal's structure and ground state.", "The crystal's relaxation moved far from the starting structure.", "The crystal's strongest bonds, judged by their lengths, formed layers before its relaxation, and now form a three-dimensional network.", "The magnetic order is undecided, since the lowest states are too close to rank with confidence."]}, "run_times": {"this_property": ["Our DFT code, r²SCAN+rVV10 single point with Bader charges (12 atoms, 96 k-points, spin-polarised): 96 s on 16 vCPUs (Intel Xeon)."]}}